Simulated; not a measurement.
{"step": "SiHBr3* → SiHBr2* + Br*", "face": "C54-TiSi₂(111)", "about": "Part of a network of reactions for the thermal atomic layer deposition of TiSi2 on itself. The slab was cut from the crystal at rev-vdW-DF2's lattice (a = 4.805, b = 8.267, c = 8.541 Å), and is 6.9 Å thick, with its lowest 42% of atoms held and Si outermost. In rev-vdW-DF2 it had the lowest surface energy of 26 endings of 9 low-index faces that aren't polar, each in its smallest cell, at chemical potentials midway between those of the film's equilibria with its two neighbouring solids. In rev-vdW-DF2's tests of this slab with Cl, CO and an adatom, a finer k-mesh than the energies' moved an energy of adsorption by up to 0.01 eV (1.1%), a wider cell (where the site was the same) by 0.006 eV (0.5%), and more held layers by 0.04 eV (3.5%), where the percentages are of those energies' mean size. The film is taken to be this form of the crystal, though it may grow in another, or be amorphous.", "method": "Plane-wave PAW DFT in our DFT code. rev-vdW-DF2 made the structures and vibrations, from starts that learned potentials proposed, and r²SCAN+rVV10, optB88-vdW and RPBE are single points on those structures. optB88-vdW is close kin to rev-vdW-DF2, so their agreement shows little, and RPBE has no dispersion, so it binds large fragments too weakly. A star marks what is adsorbed. Each fragment is alone in its cell on a clean face, where a film that grows is crowded and rough. Energies are electronic, with no zero-point energy unless they say so. The slab is Ti24Si48, with its lowest 30 atoms held, in a cell of 1.36 nm² by 25 Å, with a dipole correction. Its k-mesh is 2×2 shifted for structures and 3×3 for energies, which are extrapolated from a Gaussian smearing of 0.2 eV. Each energy had a search for lower electronic states. rev-vdW-DF2's also tested for a magnet, and the other methods have spin only where it found one. Reactants and products are each at their lowest found, and apart, from runs that aren't among those timed here. For a metal complex that any cycle doses, a whole silane, H2, O2, O3 and N2O, that is only among the forms in which it lands from the gas.", "search": "The learned potential PET-MAD began 36 scans and 80 guesses with the bonds half made, and refined the lowest.", "known_errors": ["Against 9 binding energies of H, O and small molecules on Ru, Rh and Ir, derived from measurements, the mean absolute error was 0.33 eV (29% of the mean size) in rev-vdW-DF2, 0.49 (43%) in r²SCAN+rVV10, 0.33 (29%) in optB88-vdW and 0.29 (25%) in RPBE. In rev-vdW-DF2, all of them were too strong. RPBE's error is mostly that of NH₃ and two alkanes, which it binds too weakly or not at all. In rev-vdW-DF2, 7 differences between them of over 0.2 eV (0.61 on average) were 25% off, and 100% had the right sign. So rev-vdW-DF2 missed our pass mark (0.2 eV and 25%, with differences under 50% off and 85% right in sign). Trends between faces are barely tested. No measured case had a halogen, a precursor or a large ligand, or was on Mo or a compound.", "A random 162 steps were searched again on PET-MAD alone, about three times as hard and from another seed. In rev-vdW-DF2 its top was over 0.1 eV lower (about 14% of a typical barrier) in 24, and that much higher in 11. Only 10 of the lower ones were converged saddles that lead to the products, and those were at most 0.5 eV lower.", "As a test of the program alone, VASP made r²SCAN+rVV10 single points on the same structures for 1099 steps of smaller fragments without spin. Its barriers differed from our DFT code's by a mean 0.004 eV (0.6% of their mean size), and by at most 0.03."], "outcome": "Its barrier is unknown, which doesn't show that the step is slow. The search with the potential found no path from these reactants to these products.", "reaction_energy_eV": {"rev-vdW-DF2": -0.84, "r²SCAN+rVV10": -0.73, "optB88-vdW": -0.71, "RPBE": -0.48, "range": "0.36 eV, 52% of their mean size (0.13 eV without RPBE)", "signs": "agree"}, "notes": ["SiHBr3* is taken as it lands from the gas, with no full bond from its Si to the slab. A form with one may be much lower, and may be the one in which it lands on another face."], "run_times": ["a search for a fragment's poses with the learned potential PET-MAD (77 atoms): 497 s on 16 vCPUs (AMD EPYC).", "a search for a step's saddles with the learned potential PET-MAD (77 atoms): 1,919 s on 16 vCPUs (AMD EPYC)."]}